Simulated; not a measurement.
{"subject": "Diffusion of one Bi adatom on Si(111), with one F on each top Si atom", "series": ["Adatoms on Si(111), with one F on each top Si atom, in which the adatom changes"], "substrate": "The cell has F₉H₉Si₅₄ and one adatom, in 11.53 × 11.53 Å at 120°, and is 25.6 Å high. The slab was cut from the bulk crystal, with 3 bilayers and an H-capped back. The lowest bilayer and its H are held. Its lattice constants are r²SCAN+rVV10's. The full, ordered layer is an idealised ending. The clean slab was relaxed in each semilocal method, also from one random shake, which found nothing lower by over 0.02 eV.", "method": {"r²SCAN+rVV10": "Plane-wave PAW in the DFT code, with a cutoff of 570 eV (the middle of a smooth one), 2 × 2 k-points centred on Γ, Gaussian smearing of 0.01 eV extrapolated to zero, and a dipole correction. Spin is collinear, with a free moment. Each site and saddle is converged to 0.03 eV/Å on DFT's own forces, and each saddle's DFT curvature along its path is negative or nearly zero, unless a doubt says otherwise. Forces had an SCF tolerance of 1e-6 eV an atom, which is looser than the default. Each energy had the default, and the program's search for lower electronic states.", "rev-vdW-DF2": "Converged in the same way in the same cell, with a cutoff of 510 eV. Its points began at r²SCAN+rVV10's, and it had no search of its own for other sites or paths.", "PBEsol": "Converged in the same way in the same cell, with a cutoff of 510 eV. Its points began at r²SCAN+rVV10's, and it had no search of its own for other sites or paths.", "HSE06+D3(BJ)": "Single points on r²SCAN+rVV10's structures, at 510 eV, with the search for lower electronic states. D3 has its published weights, under which its coefficients can jump along a path, so the barriers are HSE06's without it. Only each route's highest saddle was repeated.", "search": "The learned potential PET-MAD-S v1.6.0 and then PET-OMat-S v1.0.0, corrected to this case's 86 r²SCAN+rVV10 points, proposed the structures. From 8 unlike places it found 6 sites and traced 3 paths between sites. Exchange with the surface's atoms isn't covered. Every energy here is DFT's, but which sites a saddle joins, and the stability of each point in other directions, rest on that corrected potential. Two uncorrected potentials also relaxed starts on and between the surface's caps. DFT tried 4 proposals of theirs, which gave no site under the lowest until then. Routes that stop at a minimum beneath the surface weren't sought.", "left_out": "The energies have no zero-point or thermal part, and no spin–orbit coupling. The cell is neutral, and the surface has no defects but those named."}, "known_errors": ["Against 87 measured barriers on flat faces, mostly of metals, r²SCAN+rVV10's median error is 26% (0.08 eV), more often too high than too low, which misses our mark of 20%. Between cases that share an adatom or a substrate and differ by over 0.1 eV, it has the right order in 169 of 186 pairs, with a mean error of 47% of the mean difference. The measurements have errors too, and those of different laboratories sometimes differ severalfold. Only 9 of them aren't on metals (Ge(001), Si(001), TiO2(110), graphene), and there the median error is 31% (0.09 eV), or 26% in PBEsol.", "Against 26 measured adsorption energies of metal atoms, nearly all on metals, r²SCAN+rVV10's median error is 26% (0.53 eV; always guessing the measured median gives 15%), and it binds too strongly in 21. That misses our mark of 10%.", "A harder search from other starts, begun on another potential, was made for 19 random cases of this sort (4 slower ones, on the less symmetric faces above all, had not ended, and may do worse). It changed 1 of 18 barriers by over 0.03 eV (+0.12 eV), and 3 more had a value in only one of the searches. Rearranged structures are only met by chance, and it met one over 0.1 eV below the usual search's lowest in 4 of those cases. In one its lowest site was 0.1 eV (3%) lower.", "Thicker or wider slabs of this sort weren't tried with an adatom."], "meanings": "An adsorption energy is from the clean slab and the free atom, and is negative where the atom binds. A barrier for hopping is the highest saddle on the lowest route that was found from the adatom's lowest site to a copy of it, less that site's energy. A structure counts as rearranged, and not as a site, if an atom of the slab has left its place, or if the adatom lies over 2 Å below where it would touch the slab from above (by covalent radii). The capping F isn't counted in that height, so a site may lie between the caps or under them. At a site no such F has come off the slab.", "doubts": ["Some of these results are doubtful; see the notes after them."], "energies_eV": {"barrier for hopping, in the easiest direction": {"r²SCAN+rVV10": 0.01, "rev-vdW-DF2": 0.013, "PBEsol": 0.004, "HSE06": 0.001}, "adsorption energy": {"r²SCAN+rVV10": -0.141, "rev-vdW-DF2": -0.191, "PBEsol": -0.061, "HSE06+D3(BJ)": -0.218}, "adsorption energy in the rearranged structure": {"r²SCAN+rVV10": -0.558}}, "agreement_between_methods": ["The barrier for hopping spans 0.012 eV among these 4 methods.", "The adsorption energy spans 0.157 eV among these 4 methods, or 103% of their mean size.", "They agree on the sign of each energy that more than one of them gives."], "rates_per_second": {"about": "At 25, 100, 250 and 400 °C, for crossing one copy of that saddle from the site that its barrier counts from, by transition-state theory with no tunnelling or recrossing. The prefactors haven't been checked against measurements, and an error of 0.1 eV in a barrier changes a rate 49-fold at 25 °C and 5.6-fold at 400 °C.", "hopping, in the easiest direction": {"prefactor": "6.2e12, 7.8e12, 1.1e13, 1.4e13 (assumed to be kT/h, so these rates may be tenfold off or more)", "note": "The barrier is under 3 kT from 25 °C in r²SCAN+rVV10, rev-vdW-DF2, PBEsol and HSE06. The motion is then no longer by separate hops, and the rate is only a scale.", "r²SCAN+rVV10": "4.2e12, 5.7e12, 8.7e12, 1.2e13", "rev-vdW-DF2": "3.7e12, 5.2e12, 8.2e12, 1.1e13", "PBEsol": "5.3e12, 6.9e12, 1.0e13, 1.3e13", "HSE06": "6.0e12, 7.5e12, 1.1e13, 1.4e13", "fastest_over_slowest": "1.6, 1.5, 1.3, 1.2"}}, "routes_in_r²SCAN+rVV10": {"barrier for hopping, in the easiest direction": "Routes of this height span the whole plane. On the corrected potential one of them has 5 moves, of 0.6, 1.4, 0.4, 1.4 and 0.6 Å, and advances by (-1.9, 3.3) Å."}, "sites_and_saddles_in_r²SCAN+rVV10": {"lowest site": {"nearest_neighbours_A": "1 F at 3.56, 1 F at 3.57, 1 F at 3.59", "height_over_the_clean_slab's_outermost_atom_A": 2.76, "most_displaced_atom_of_the_slab": "F, by 0.05 Å", "adatom's_Bader_charge_e": 0.09, "adatom's_Hirshfeld_moment_muB": 2.84, "cell's_moment_muB": 3.0, "highest_filled_and_lowest_empty_level_at_the_sampled_k_points_from_the_vacuum_eV": {"r²SCAN+rVV10": [-5.58, -5.36], "HSE06+D3(BJ)": [-5.8, -5.39]}, "atoms_around_the_adatom_A": "Bi 0.00 0.00 0.00; F -1.95 1.14 -2.76; F 0.03 -2.26 -2.76; F 1.99 1.13 -2.76; Si -1.91 1.12 -4.37; Si 0.02 -2.23 -4.37; Si 1.95 1.12 -4.37"}, "saddle of the hop": {"energy_over_the_lowest_site_eV": 0.01, "nearest_neighbours_A": "1 F at 3.46, 1 F at 3.47, 1 F at 4.33, 1 F at 4.42", "height_over_the_clean_slab's_outermost_atom_A": 2.84, "most_displaced_atom_of_the_slab": "F, by 0.06 Å", "adatom's_Bader_charge_e": 0.09, "adatom's_Hirshfeld_moment_muB": 2.85, "cell's_moment_muB": 3.0, "highest_filled_and_lowest_empty_level_at_the_sampled_k_points_from_the_vacuum_eV": {"r²SCAN+rVV10": [-5.56, -5.37], "HSE06+D3(BJ)": [-5.79, -5.4]}, "adatom's_rough_share_of_the_motion_along_the_path": 0.99, "atoms_around_the_adatom_A": "Bi 0.00 0.00 0.00; F -0.93 -1.74 -2.84; F 1.06 1.69 -2.84; F -2.84 1.64 -2.84; F 2.94 -1.69 -2.83; Si -0.91 -1.70 -4.45; Si 1.02 1.65 -4.45"}, "other site 1": {"energy_over_the_lowest_site_eV": 0.0, "nearest_neighbours_A": "1 F at 3.44, 1 F at 3.45, 1 F at 3.77", "height_over_the_clean_slab's_outermost_atom_A": 2.71, "most_displaced_atom_of_the_slab": "F, by 0.08 Å", "adatom's_Bader_charge_e": 0.1, "adatom's_Hirshfeld_moment_muB": 2.83, "cell's_moment_muB": 3.0, "highest_filled_and_lowest_empty_level_at_the_sampled_k_points_from_the_vacuum_eV": {"r²SCAN+rVV10": [-5.57, -5.35]}, "atoms_around_the_adatom_A": "Bi 0.00 0.00 0.00; F 0.35 2.09 -2.71; F -1.64 -1.36 -2.71; F 2.28 -1.33 -2.70; Si 0.34 2.03 -4.32; Si -1.59 -1.33 -4.32; F -3.48 2.00 -2.70"}, "other site 2": {"energy_over_the_lowest_site_eV": 0.006, "nearest_neighbours_A": "1 F at 3.47, 1 F at 3.48, 1 F at 3.92", "height_over_the_clean_slab's_outermost_atom_A": 2.79, "most_displaced_atom_of_the_slab": "F, by 0.07 Å", "adatom's_Bader_charge_e": 0.09, "adatom's_Hirshfeld_moment_muB": 2.84, "cell's_moment_muB": 3.0, "highest_filled_and_lowest_empty_level_at_the_sampled_k_points_from_the_vacuum_eV": {"r²SCAN+rVV10": [-5.57, -5.37]}, "atoms_around_the_adatom_A": "Bi 0.00 0.00 0.00; F -0.47 -2.01 -2.79; F 1.52 1.42 -2.79; F -2.39 1.38 -2.78; F 3.38 -1.94 -2.78; Si -0.46 -1.96 -4.40; Si 1.48 1.39 -4.39"}, "rearranged structure": {"energy_over_the_lowest_site_eV": -0.416, "nearest_neighbours_A": "1 F at 2.03, 1 Si at 2.68", "height_over_the_clean_slab's_outermost_atom_A": 1.11, "most_displaced_atom_of_the_slab": "F, by 2.11 Å, with its neighbours 1 Bi at 2.03 Å", "adatom's_Bader_charge_e": 0.9, "adatom's_Hirshfeld_moment_muB": 0.8, "cell's_moment_muB": 1.0, "highest_filled_and_lowest_empty_level_at_the_sampled_k_points_from_the_vacuum_eV": {"r²SCAN+rVV10": [-5.92, -4.92]}, "atoms_around_the_adatom_A": "Bi 0.00 0.00 0.00; F 1.75 -1.00 0.28; Si 0.32 -0.18 -2.66; F -3.37 -0.15 -1.13; F -1.56 3.00 -1.13; Si -1.55 0.90 -3.54; F -1.58 -3.52 -1.10; F 2.27 3.13 -1.10"}}, "clean_surface": {"band_edges_on_a_Γ_centred_3x3_mesh_from_the_vacuum_eV": {"r²SCAN+rVV10": [-6.69, -5.53], "HSE06+D3(BJ)": [-7.07, -5.48]}, "the_same_at_the_k_points_of_the_adatom's_runs,_which_can_miss_the_edges": {"r²SCAN+rVV10": [-6.69, -5.53], "HSE06+D3(BJ)": [-7.07, -5.47]}}, "free_atom": {"moment_muB": {"r²SCAN+rVV10": 3.0, "rev-vdW-DF2": 3.0, "PBEsol": 3.0, "HSE06+D3(BJ)": 3.0}}, "notes_on_the_results": {"doubts": ["The search in r²SCAN+rVV10 ended with a site or path that DFT hadn't converged and that might change a barrier.", "The search met a structure in which the atom has gone beneath the surface, or displaced or reacted with its atoms, and which is 0.42 eV lower in r²SCAN+rVV10. So any barriers are those of a metastable adatom, and the barrier to that structure, which wasn't calculated, may be lower."]}, "run_times": ["r²SCAN+rVV10 relaxation of a clean slab (72 atoms): 74 s on 16 vCPUs (AMD EPYC).", "search for sites and paths on the learned potential PET-MAD-S v1.6.0 (73 atoms): 97 s on 8 vCPUs (Intel Xeon).", "r²SCAN+rVV10 single points that steer the search in the DFT code, 14 runs (73 atoms): 13 to 24 s each on one H100.", "search for sites and paths on the learned potential PET-OMat-S v1.0.0, corrected to the DFT points so far, 5 runs (73 atoms): 155 to 501 s each on 8 vCPUs (AMD EPYC, Intel Xeon).", "r²SCAN+rVV10 points that settle a minimum, and its search for lower states, in the DFT code, 4 runs (73 atoms): 40 to 83 s each on one H100.", "r²SCAN+rVV10 points that settle a saddle, and its search for lower states, in the DFT code, 6 runs (73 atoms): 45 to 147 s each on one H100.", "search for sites between the caps, on the learned potential PET-MAD-S v1.6.0 (73 atoms): 54 s on 16 vCPUs (AMD EPYC).", "search for sites between the caps, on the learned potential PET-OMat-S v1.0.0 (73 atoms): 56 s on 16 vCPUs (AMD EPYC).", "r²SCAN+rVV10 single point of a clean slab, with the search for lower states, in the DFT code (72 atoms): 52 s on 16 vCPUs (AMD EPYC).", "r²SCAN+rVV10 states of a free atom in the DFT code (1 atoms): 66 s on 8 vCPUs (AMD EPYC).", "r²SCAN+rVV10 single point of a clean slab, for its band edges, in the DFT code (72 atoms): 9 s on one H200.", "r²SCAN+rVV10 single points for the adatom's vibrations in the DFT code, 2 runs (73 atoms): 25 s each on one H100.", "rev-vdW-DF2 relaxation of a clean slab, 2 runs (72 atoms): 16 to 64 s each on 16 vCPUs (AMD EPYC).", "rev-vdW-DF2 single point of a clean slab, with the search for lower states, in the DFT code (72 atoms): 41 s on 16 vCPUs (AMD EPYC).", "rev-vdW-DF2 states of a free atom in the DFT code (1 atoms): 38 s on 8 vCPUs (AMD EPYC).", "rev-vdW-DF2 points that settle a saddle, and its search for lower states, in the DFT code (73 atoms): 38 s on one H100.", "rev-vdW-DF2 points that settle a minimum, and its search for lower states, in the DFT code, 3 runs (73 atoms): 35 to 50 s each on one H100.", "PBEsol relaxation of a clean slab, 2 runs (72 atoms): 12 to 57 s each on 16 vCPUs (AMD EPYC).", "PBEsol single point of a clean slab, with the search for lower states, in the DFT code (72 atoms): 44 s on 16 vCPUs (AMD EPYC).", "PBEsol states of a free atom in the DFT code (1 atoms): 16 s on 8 vCPUs (AMD EPYC).", "PBEsol points that settle a saddle, and its search for lower states, in the DFT code (73 atoms): 40 s on one H100.", "PBEsol points that settle a minimum, and its search for lower states, in the DFT code, 3 runs (73 atoms): 30 to 34 s each on one H100.", "HSE06+D3(BJ) single point of a clean slab, with the search for lower states, in the DFT code (72 atoms): 25 s on one H200.", "HSE06+D3(BJ) states of a free atom in the DFT code (1 atoms): 33 s on 8 vCPUs (AMD EPYC).", "HSE06+D3(BJ) single point of a clean slab, for its band edges, in the DFT code (72 atoms): 13 s on one H200.", "HSE06+D3(BJ) single points, with the search for lower states, in the DFT code (73 atoms): 77 s on one H100."]}